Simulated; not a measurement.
{"formula": "LiCa7Ge3H3", "space_group": "Pnma", "property": "point defect", "of": {"defect": "N on Ge's site", "site": ["Ge", "4c", 0.3929, 0.25, 0.4235]}, "method": {"name": "HSE06 supercell at one k-point, with the atoms held where r²SCAN left them after a search in PBEsol, and corrected for its size", "program": "VASP 6.6.1, with our DFT code for the band gap and the permittivities, and pydefect 0.10.1 for the correction"}, "notes": ["Charges from +1 to −1 were calculated, in a supercell of 112 atoms whose images lie 13.1 Å apart. There, at one mean-value k-point, away from Γ, VASP relaxed eleven defect structures with PBEsol, and then, with r²SCAN, the best at each charge that the defect held. A relaxation stops, often at its first step in the second functional, once it is predicted to gain under 4 meV more in the first or 8 meV in the second, and that gain is counted. One that runs out of steps may have up to 50 meV left. The size correction (after Kumagai and Oba) uses a static permittivity of 21 to 31 by axis. Of two sites it is on the one that is lowest at a charge of +1, by 0.92 eV in PBEsol. Its other charges were started only there, and on another site its levels may differ.", "Only the nearest neighbours are listed, so longer bonds may be left out."], "caution": "Some of these results are doubtful; see the notes after them.", "values": {"host_band_gap_eV": 1.24, "stable_charges": [1, 0], "transition_levels": [{"charges": "+1/0", "above_valence_band_eV": null, "below_conduction_band_eV": null}]}, "structure": {"cell": {"a": 9.822, "b": 13.714, "c": 8.727}, "sites": [["Li", "4c", 0.135, 0.25, 0.2443], ["Ca", "4c", 0.3838, 0.25, 0.8047], ["Ca", "8d", 0.0892, 0.1101, 0.945], ["Ca", "8d", 0.1135, 0.6105, 0.6698], ["Ca", "8d", 0.1847, 0.119, 0.5457], ["Ge", "4c", 0.3929, 0.25, 0.4235], ["Ge", "8d", 0.1317, 0.5251, 0.2875], ["H", "4c", 0.0234, 0.25, 0.4597], ["H", "4c", 0.1334, 0.25, 0.748], ["H", "4c", 0.2479, 0.25, 0.0408]], "relaxed_in": "r²SCAN", "starting_structure": "a calculated one from the Materials Project"}, "ground_state": {"method": "r²SCAN", "program": "our DFT code", "energy_above_hull_meV_per_atom": 0, "magnetic_order": "none"}, "notes_on_the_results": {"notes": ["VASP then ran HSE06 on three of the defect's structures and on the perfect cell, with the atoms held. Those are the states that were stable in r²SCAN or might become so, and the hybrid hasn't tested any other charge. The valence-band top is the perfect cell's highest level, moved by r²SCAN's step from its k-point to the true top, and the gap of 1.2 eV is HSE06's by our DFT code.", "A carrier is widely spread in the hybrid. In so small a cell its exchange with itself and the size correction then make its level too deep, so that isn't settled.", "As the Fermi level rises through the gap, the defect's charge goes from +1 to 0. (+1/0) isn't settled, and came out 1.16 eV above the valence-band top and 0.08 eV below the conduction-band bottom. No negative state was found to be stable in the gap (though the crossing (0/−1) lies only 0.08 eV inside the conduction band).", "Counting from the valence-band top, the study from r²SCAN's energies, in the same gap, has (+1/0) at 1.03 eV.", "At a charge of +1, it has 6 Ca at 2.57 to 2.75 Å and 1 Li at 2.91 Å, where Ge had 2 Li at 2.79 to 2.98 Å and 7 Ca at 2.92 to 3.33 Å (of which 1 Li is now 3.18 Å away and 1 Ca is now 3.56 Å away). At a charge of 0, with one unpaired electron and 49% of the atoms' spin on seven Ca and one N, it has 6 Ca at 2.55 to 2.69 Å and 1 Li at 2.95 Å, where Ge had 2 Li at 2.79 to 2.98 Å and 7 Ca at 2.92 to 3.33 Å (of which 1 Li is now 3.20 Å away and 1 Ca is now 3.54 Å away).", "At a charge of 0 a carrier has a wide orbital, which in so small a cell gains up to 0.06 eV too much by exchange with itself, so it may be bound that much less.", "At a charge of −1 the extra electrons spread widely from each of the search's usual starting structures that settled in PBEsol, whose conduction band lies too low. So four distorted starting structures were relaxed again at a k-point where that band lies 0.13 eV higher. None gave a settled structure with those electrons localised in the gap. A DX centre isn't ruled out.", "The remaining notes are on the crystal's structure and ground state.", "At its size, the gap in r²SCAN is typically 20 to 40% too narrow, by our tests, and can be under half the real one."], "on_the_method": {"known_error": "Twenty donors' levels were 0.13 eV from measured ones on average, but the eight deeper than 0.1 eV were 0.3 off and the worst 1.2."}}, "run_times": {"this_property": ["Our DFT code, r²SCAN single point (56 atoms, 8 k-points): 48 s on 4 vCPUs (Intel Xeon).", "Our DFT code, HSE06 single point with band energies (56 atoms, 4 k-points, bands at 1 k-point): 3.8 min on 32 vCPUs (Intel Xeon).", "Our DFT code, r²SCAN single point with band energies (56 atoms, 24 k-points, bands at 4 k-points): 18 s on 16 vCPUs (AMD EPYC).", "Our DFT code, r²SCAN DFPT Γ-point phonons, permittivity and Born charges with their ground state (56 atoms, 24 k-points, further k-points of its own for the field's response): 9.5 min on 16 vCPUs (AMD EPYC).", "pydefect, finite-size charge corrections, 13 runs: 2 to 3 s each on 4 vCPUs (AMD EPYC), summing to 28 s.", "Its runs, timed or not, include those on the perfect crystal, and the semilocal search for the defect's structures."]}}